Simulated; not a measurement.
{"formula": "Y3CuGeS7", "space_group": "P6_3", "property": "Raman spectrum", "method": {"name": "harmonic modes at Γ, from force constants, Born charges and Raman tensors by perturbation theory in r²SCAN, with Placzek's formula for a powder's areas at 532 nm and 300 K, off resonance", "program": "The DFT code, with our own scripts for the modes, their symmetries and their areas", "known_error": "In our tests on 40 insulators, half of 110 measured Raman lines were met within 1.4%, and nine in ten within 7%; the line of largest area was the one that is measured strongest in 8 of 10 crystals (whose spectra we took from memory), and no efficiency was set against a measured one."}, "notes": ["Strongest means of largest area. Widths aren't calculated, and a narrow line may stand taller.", "Only a few kinds of bond are examined in naming a mode's motion, so it may also stretch others.", "The remaining notes are on the crystal's structure and ground state.", "r²SCAN puts Cu's and Ag's filled d levels too high, so such a compound's gap is typically 0.6 to 1.1 eV too narrow, and can close."], "caution": "Some of these results are doubtful; see the notes after them.", "values": {"lines_allowed_by_symmetry": 34, "strongest_line_cm-1": 369, "strongest_line_percent_of_area": 46, "strongest_line_efficiency_1e-9_per_cm_per_sr": 1800, "total_efficiency_1e-9_per_cm_per_sr": 3900, "lines": [{"frequency_cm-1": 57, "symmetry": "A", "area_percent_of_strongest": 3, "kinetic_energy_and_motion": "Y 67%, S 22%"}, {"frequency_cm-1": 74, "symmetry": "A", "area_percent_of_strongest": 3, "kinetic_energy_and_motion": "Cu 72%, Y 20%"}, {"frequency_cm-1": 93, "symmetry": "E2", "area_percent_of_strongest": "<1", "kinetic_energy_and_motion": "Y 54%, S 24%"}, {"frequency_cm-1": 97, "symmetry": "E1", "area_percent_of_strongest": "<1", "kinetic_energy_and_motion": "Y 78%"}, {"frequency_cm-1": 102, "symmetry": "E2", "area_percent_of_strongest": "<1", "kinetic_energy_and_motion": "Y 54%, S 20%, Ge 16%"}, {"frequency_cm-1": 115, "symmetry": "E1", "area_percent_of_strongest": "<1", "kinetic_energy_and_motion": "S 29%, Ge 28%, Cu 25%"}, {"frequency_cm-1": 120, "symmetry": "E2", "area_percent_of_strongest": "<1", "kinetic_energy_and_motion": "Cu 43%, Y 32%, S 25%"}, {"frequency_cm-1": 124, "symmetry": "E2", "area_percent_of_strongest": 1, "kinetic_energy_and_motion": "Y 71%, Ge 18%"}, {"frequency_cm-1": 125, "symmetry": "E1", "area_percent_of_strongest": "<1", "kinetic_energy_and_motion": "Y 49%, Cu 23%, S 17%"}, {"frequency_cm-1": 139, "symmetry": "E2", "area_percent_of_strongest": "<1", "kinetic_energy_and_motion": "Y 51%, S 26%, Ge 17%"}, {"frequency_cm-1": 141, "symmetry": "A", "area_percent_of_strongest": 7, "kinetic_energy_and_motion": "S 45%, Ge 30%, Y 24%"}, {"frequency_cm-1": 145, "symmetry": "E1", "area_percent_of_strongest": 8, "kinetic_energy_and_motion": "Y 57%, S 33%"}, {"frequency_cm-1": 172, "symmetry": "A", "area_percent_of_strongest": 3, "kinetic_energy_and_motion": "S 52%, Y 41%"}, {"frequency_cm-1": 185, "symmetry": "E1", "area_percent_of_strongest": 9, "kinetic_energy_and_motion": "S 71%, Y 23%"}, {"frequency_cm-1": 192, "symmetry": "E2", "area_percent_of_strongest": "<1", "kinetic_energy_and_motion": "S 87%"}, {"frequency_cm-1": 203, "symmetry": "A", "area_percent_of_strongest": 11, "kinetic_energy_and_motion": "Y 76%, S 22%"}, {"frequency_cm-1": 205, "symmetry": "E1", "area_percent_of_strongest": 8, "kinetic_energy_and_motion": "S 91%"}, {"frequency_cm-1": 214, "symmetry": "A", "area_percent_of_strongest": 1, "kinetic_energy_and_motion": "S 83%"}, {"frequency_cm-1": 217, "symmetry": "E2", "area_percent_of_strongest": 5, "kinetic_energy_and_motion": "S 94%"}, {"frequency_cm-1": 222, "symmetry": "E1", "area_percent_of_strongest": 20, "kinetic_energy_and_motion": "S 89%"}, {"frequency_cm-1": 226, "symmetry": "E2", "area_percent_of_strongest": "<1", "kinetic_energy_and_motion": "S 91%"}, {"frequency_cm-1": 239, "symmetry": "A", "area_percent_of_strongest": "<1", "kinetic_energy_and_motion": "S 83%"}, {"frequency_cm-1": 247, "symmetry": "E1", "area_percent_of_strongest": "<1", "kinetic_energy_and_motion": "S 78%"}, {"frequency_cm-1": 255, "symmetry": "A", "area_percent_of_strongest": 3, "kinetic_energy_and_motion": "S 82%"}, {"frequency_cm-1": 256, "symmetry": "E2", "area_percent_of_strongest": 4, "kinetic_energy_and_motion": "S 89%"}, {"frequency_cm-1": 284, "symmetry": "E2", "area_percent_of_strongest": 4, "kinetic_energy_and_motion": "S 90%"}, {"frequency_cm-1": 296, "symmetry": "E1", "area_percent_of_strongest": "<1", "kinetic_energy_and_motion": "S 97%"}, {"frequency_cm-1": 324, "symmetry": "A", "area_percent_of_strongest": 1, "kinetic_energy_and_motion": "S 98%; stretches Cu–S"}, {"frequency_cm-1": 332, "symmetry": "E2", "area_percent_of_strongest": 4, "kinetic_energy_and_motion": "S 75%, Cu 23%; stretches Cu–S"}, {"frequency_cm-1": 333, "symmetry": "E1", "area_percent_of_strongest": "<1", "kinetic_energy_and_motion": "S 74%, Cu 25%; stretches Cu–S"}, {"frequency_cm-1": 369, "symmetry": "A", "area_percent_of_strongest": 100, "kinetic_energy_and_motion": "S 100%; stretches Ge–S"}, {"frequency_cm-1": 386, "symmetry": "E1", "area_percent_of_strongest": 4, "kinetic_energy_and_motion": "S 72%, Ge 27%; stretches Ge–S"}, {"frequency_cm-1": 399, "symmetry": "E2", "area_percent_of_strongest": 6, "kinetic_energy_and_motion": "S 70%, Ge 29%; stretches Ge–S"}, {"frequency_cm-1": 425, "symmetry": "A", "area_percent_of_strongest": 5, "kinetic_energy_and_motion": "S 73%, Ge 27%; stretches Ge–S"}], "optical_modes_by_where_symmetry_allows_them": {"Raman": "12E2", "Raman and infrared": "11A + 11E1", "neither Raman nor infrared": "12B"}, "mean_electronic_permittivity": 7.06}, "structure": {"cell": {"a": 9.844, "c": 5.855}, "sites": [["Y", "6c", 0.1359, 0.3582, 0], ["Cu", "2a", 0, 0, 0.0673], ["Ge", "2b", "1/3", "2/3", 0.4185], ["S", "2b", "1/3", "2/3", 0.7929], ["S", "6c", 0.0987, 0.577, 0.2593], ["S", "6c", 0.1013, 0.2581, 0.5462]], "relaxed_in": "r²SCAN", "starting_structure": "a calculated one from the Materials Project"}, "ground_state": {"method": "r²SCAN", "program": "dft", "energy_above_hull_meV_per_atom": 0, "magnetic_order": "none"}, "notes_on_the_results": {"notes": ["In the vibration at 369 cm⁻¹, with the largest move of an atom taken as 0.1 Å, the first-order changes of length include +0.10 Å for Ge–S (2.19 to 2.22 Å long) and −0.05 to +0.01 Å for Y–S (2.74 to 3.03 Å long, and changing most at 3.03).", "For the three strongest lines, the sites with at least 15% of the kinetic energy are: S2 (74%) and S1 (25%) in the A line at 369 cm⁻¹; S2 (70%) in the E1 line at 222 cm⁻¹; Y (76%) and S3 (18%) in the A line at 203 cm⁻¹. An element's sites are numbered in the structure's order.", "With a least direct gap of only 2.13 eV in r²SCAN, the Raman strengths are rough, and in our test a gap of 1.2 eV gave ZnO the wrong strongest line. They grow fast as a gap narrows, so any error in the gap shows in them, and a laser of 2.33 eV that is near the real gap, or above it, gives other strengths, by resonance.", "Polar modes are given at their transverse frequencies, with only the Raman area that is scattered within about 15 cm⁻¹ of those. Their longitudinal and oblique waves scatter at other frequencies, up to 436 cm⁻¹, and are left out of the lines, the total and the shares.", "A separate calculation of its harmonic spectrum, by frozen waves, found no imaginary mode at its own wavevectors."]}, "run_times": {"this_property": ["r²SCAN DFPT Γ-point phonons, permittivity and Born charges with their ground state (24 atoms, 45 k-points, further k-points of its own for the field's response): 2.0 min on 16 vCPUs (AMD EPYC).", "r²SCAN DFPT Raman tensors and χ⁽²⁾ with their ground state (24 atoms, 36 k-points, further k-points of its own for the field's response): 2.9 min on 16 vCPUs (AMD EPYC).", "Together these used 79 vCPU-minutes."]}}